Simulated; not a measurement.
{"reaction": "TaCl(OH)4 → Ta(OH)4 + Cl", "what": "Loss of Cl from chlorotetrahydroxotantalum as a radical, in the gas", "ligands": {"OH": "hydroxo"}, "about": "Each species is calculated as one uncharged molecule in vacuum, in its lowest form found, whatever its form in a real solid, liquid or vapour. Molecules are chosen to fill series, and some have never been made.", "series": ["Loss of X from Ta(OH)4X as a radical, in the gas", "Loss of Cl from TaClZ4 as a radical, in the gas", "Loss of Cl from TaClₙ(OH)₅₋ₙ as a radical, in the gas"], "method": {"program": "The DFT code, in Gaussian basis sets, with all electrons and scalar relativity (X2C).", "structures": "Shapes, conformers and spins were searched with the learned potential OrbMol-v2. The lowest few of each spin were then relaxed in PBE0-D3(BJ), which also gave the harmonic vibrations. That used x2c-TZVPPall on C and H, and the energies' basis on other atoms.", "energies": "Single points on those structures, each with a search for lower electronic states, in x2c-TZVPPall (quadruple zeta from K on) with added diffuse functions, and with no counterpoise correction. Open shells are unrestricted, and so is a singlet where that lowers it. Each species has the spin that is lowest in ωB97M-V, which is the main method. ωB97M(2) is a double hybrid. Its second-order term can fail badly for a partly filled d shell, above all in the first row.", "CCSD(T)": "On restricted Hartree–Fock orbitals, in x2c-TZVPPall, plus MP2's change on going to x2c-QZVPPall with added diffuse functions. Hf to Hg instead have cc-pwCVTZ-PP and cc-pwCVQZ-PP, with core potentials. The valence is correlated, with any shells just under it, and the rest is frozen. It isn't extrapolated to a complete basis.", "thermal_terms": "An ideal gas at 1 bar, of rigid rotors with PBE0-D3(BJ)'s unscaled harmonic vibrations. The entropy of modes under about 100 cm⁻¹ is damped by Grimme's formula. Only one conformer counts, so entropies and free energies of floppy molecules are rough. All the methods share these terms, and the spin–orbit shift.", "charges_and_bond_orders": "Intrinsic charges and spin populations come from the DFT code's own form of intrinsic atomic orbitals, and bond orders are Wiberg–Mayer indices in similar orbitals.", "spin_orbit_coupling": "Its shift is that of self-consistent two-component PBE0, in a triple-zeta basis with spin–orbit core potentials on heavy atoms. A light degenerate radical has its first-order lowering instead, and a free F, Cl or Br atom has its hydride's shift plus that lowering (an atom's from the DFT code's built-in PBE atom)."}, "check_against_measurements": "On 30 measured transition metals' bond enthalpies (nearly all to F, Cl or methyl, and none of them to Zr or Hf), ωB97M-V is off by a mean of 18 kJ/mol (4.8%), and passes the marks that were set beforehand. Its changes between like molecules are 23% off, and 47 of the 49 clear ones have the right sign. The other methods' mean errors are PBE0-D3(BJ) 3.7%, r²SCAN-D4 6.2%, ωB97M(2) 5.3%, CCSD(T) 3.8% on 25. CCSD(T)'s leaves out 1 case with a free Cu atom or opposed spins, withheld by a rule made after this check showed that such values can be far off.", "check_of_the_search": "Of 139 random reactions that were searched again, with 2.5 times the effort and other random starts, 0 of 263 species and 2 of 32 saddles came out over 4 kJ/mol lower. The largest fall in a barrier was 41 kJ/mol (13%). The reaction enthalpies moved by a mean of 0.1 kJ/mol (0.04%). That leaves out 1 whose repeat hadn't ended.", "products_less_reactants": {"enthalpy_at_298_K_kJ_per_mol": {"ωB97M-V": 432.6, "PBE0-D3(BJ)": 433.0, "r²SCAN-D4": 444.0, "ωB97M(2)": 438.1, "CCSD(T)": 434.9}, "agreement": "The 5 values agree on its sign. They span 11 kJ/mol, or 3% of ωB97M-V's.", "its_parts_kJ_per_mol": {"ωB97M-V electronic energy": 441.3, "spin–orbit shift": -4.3, "PBE0-D3(BJ) zero-point energy": -9.4, "heating to 298 K": 4.9}, "PBE0-D3(BJ)_entropy_at_298_K_J_per_mol_K": 152, "ωB97M-V_Gibbs_energy_at_1_bar_kJ_per_mol": {"298 K": 387, "500 K": 356, "700 K": 324}, "D3(BJ)_dispersion's_part_of_PBE0's_value_kJ_per_mol": 7.5}, "the_broken_bond_in_PBE0-D3(BJ)": {"ligand": "Cl", "distances_Å": {"Ta–Cl": 2.396}, "bond_order": 0.75, "relaxed_force_constant_N_per_m": 152, "ligand's_intrinsic_charge_e": -0.47, "ligand's_Bader_charge_e": -0.67, "electronic_energy_to_part_the_unrelaxed_fragments_kJ_per_mol": 485, "their_relaxation_afterwards_kJ_per_mol": {"the rest": -43, "the ligand": 0}}, "ceilings_on_the_rate": {"method": "A rough ceiling, as no path was searched: the equilibrium constant, times the rate at which the two products would rejoin if every collision of hard spheres 5 Å across did so, and at most kT/h. A barrier to rejoining, a change of spin or the need to line up makes the real rate lower, perhaps by powers of ten. It's the forward rate alone, in the high-pressure limit, so a small molecule at a reactor's pressure can be far slower, and a surface far faster. The rates aren't checked against measurements, and an error of 10 kJ/mol changes one 8-fold at 300 °C. The methods share their entropies, whose error can be tenfold too, and isn't in the spread.", "200 °C": {"log10_of_the_rate_per_s": {"ωB97M-V": -29.9, "PBE0-D3(BJ)": -30.0, "r²SCAN-D4": -31.2, "ωB97M(2)": -30.5, "CCSD(T)": -30.2}, "spread_across_methods_in_powers_of_ten": 1.3, "in_ωB97M-V": {"set_by": "the products' parting", "ΔH_kJ_per_mol": 433, "log10_of_the_prefactor_of_exp(−ΔH/RT)_per_s": 17.9}}, "300 °C": {"log10_of_the_rate_per_s": {"ωB97M-V": -21.6, "PBE0-D3(BJ)": -21.6, "r²SCAN-D4": -22.6, "ωB97M(2)": -22.1, "CCSD(T)": -21.8}, "spread_across_methods_in_powers_of_ten": 1.0, "in_ωB97M-V": {"set_by": "the products' parting", "ΔH_kJ_per_mol": 434, "log10_of_the_prefactor_of_exp(−ΔH/RT)_per_s": 17.9}}, "400 °C": {"log10_of_the_rate_per_s": {"ωB97M-V": -15.7, "PBE0-D3(BJ)": -15.8, "r²SCAN-D4": -16.6, "ωB97M(2)": -16.2, "CCSD(T)": -15.9}, "spread_across_methods_in_powers_of_ten": 0.9, "in_ωB97M-V": {"set_by": "the products' parting", "ΔH_kJ_per_mol": 434, "log10_of_the_prefactor_of_exp(−ΔH/RT)_per_s": 17.9}}}, "species": [{"species": "TaCl(OH)4", "name": "chlorotetrahydroxotantalum", "formula": "H4ClO4Ta", "spin": "singlet", "starts_relaxed": {"by the learned potential": 32, "by DFT, until clearly higher": 4}, "in_PBE0-D3(BJ)": {"bonds_to_the_centre": [{"ligand": "Cl", "count": 1, "distances_Å": {"Ta–Cl": 2.396}, "bond_order": 0.75, "relaxed_force_constant_N_per_m": 152, "ligand's_intrinsic_charge_e": -0.47}, {"ligand": "OH", "count": 2, "distances_Å": {"Ta–O": 1.887}, "bond_order": 1.0, "relaxed_force_constant_N_per_m": 391, "ligand's_intrinsic_charge_e": -0.34}, {"ligand": "OH", "count": 2, "distances_Å": {"Ta–O": 1.898}, "bond_order": 1.0, "relaxed_force_constant_N_per_m": 371, "ligand's_intrinsic_charge_e": -0.34}], "angles_degrees": {"Cl–Ta–O": [83, 124], "O–Ta–O": [94, 95, 112, 165]}, "centre's_charge_e": {"intrinsic": 1.83, "Bader": 2.98}, "dipole_moment_D": 1.09, "highest_filled_level_eV": -8.28, "orbital_gap_eV": 6.96, "zero_point_energy_kJ_per_mol": 144.8, "entropy_at_298_K_J_per_mol_K": 401, "strongest_harmonic_infrared_bands_[cm⁻¹,km/mol]": [[529, 460], [607, 296], [685, 201], [3913, 367], [3956, 332]], "atoms_Å": "Ta 0.000 0.000 0.000; Cl -0.884 1.286 -1.818; O -0.970 -1.320 0.937; H -1.489 -1.113 1.716; O 1.754 0.184 0.671; H 2.486 -0.333 0.330; O 0.499 -1.178 -1.402; H 0.365 -1.161 -2.348; O -0.684 1.442 1.027; H -1.125 2.257 0.794"}}, {"species": "Ta(OH)4", "name": "tetrahydroxotantalum", "formula": "H4O4Ta", "spin": "doublet", "⟨S²⟩_in_ωB97M-V": 0.751, "starts_relaxed": {"by the learned potential": 36, "by DFT, until clearly higher": 1}, "in_PBE0-D3(BJ)": {"bonds_to_the_centre": [{"ligand": "OH", "count": 4, "distances_Å": {"Ta–O": 1.904}, "bond_order": 0.98, "relaxed_force_constant_N_per_m": 349, "ligand's_intrinsic_charge_e": -0.38}], "angles_degrees": {"O–Ta–O": [94, 99, 140]}, "centre's_charge_e": {"intrinsic": 1.53, "Bader": 2.52}, "centre's_intrinsic_spin_population": 0.97, "dipole_moment_D": 0.03, "highest_filled_level_eV": -4.79, "orbital_gap_eV": 3.5, "zero_point_energy_kJ_per_mol": 135.4, "entropy_at_298_K_J_per_mol_K": 387, "strongest_harmonic_infrared_bands_[cm⁻¹,km/mol]": [[240, 243], [518, 464], [532, 364], [693, 128], [3970, 725]], "atoms_Å": "Ta 0.000 0.000 0.000; O 0.612 -0.457 -1.743; H 1.176 -1.160 -2.057; O 1.582 0.817 0.675; H 1.968 1.676 0.526; O -1.747 0.475 -0.586; H -2.333 1.188 -0.345; O -0.445 -0.834 1.652; H -0.785 -1.700 1.862"}}, {"species": "Cl", "name": "chlorine atom", "formula": "Cl", "smiles": "[Cl]", "spin": "doublet", "⟨S²⟩_in_ωB97M-V": 0.752}], "run_times": ["search over shapes, conformers and spins, with the learned potential OrbMol-v2, 2 runs (9 to 10 atoms): 44 to 109 s each on 4 vCPUs (AMD EPYC).", "PBE0-D3(BJ) relaxations and vibrations, in the DFT code (10 atoms): 335 s on 8 vCPUs (AMD EPYC).", "single points in four functionals, with PBE0's charges and bond orders, in the DFT code (10 atoms): 92 s on 8 vCPUs (AMD EPYC).", "PBE0-D3(BJ) relaxations and vibrations, in the DFT code, 2 runs (1 to 9 atoms): 5 to 627 s each on 4 vCPUs (AMD EPYC, Intel Xeon).", "single points in four functionals, with PBE0's charges and bond orders, in the DFT code, 2 runs (1 to 9 atoms): 7 to 199 s each on 4 vCPUs (AMD EPYC, Intel Xeon).", "PBE0 single points without and with spin–orbit coupling, in the DFT code, 3 runs (2 to 10 atoms): 3 to 60 s each on 4 vCPUs (AMD EPYC).", "CCSD(T) in a triple-zeta basis, and MP2 in a quadruple-zeta one, in the DFT code, 2 runs (9 to 10 atoms): 91 to 336 s each on 16 vCPUs (AMD EPYC).", "CCSD(T) in a triple-zeta basis, and MP2 in a quadruple-zeta one, in the DFT code (1 atoms): 4 s on 4 vCPUs (AMD EPYC).", "PBE0-D3(BJ) single points of the two unrelaxed fragments, in the DFT code (9 atoms): 18 s on 4 vCPUs (AMD EPYC)."]}